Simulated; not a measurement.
{"formula": "TaCl3", "space_group": "C2/m", "property": "relaxed structure and ground state", "method": {"name": "r²SCAN+D4", "program": "dft", "in_general": "The crystal is relaxed with density functional theory in a plane-wave PAW code, using r²SCAN+D4, with spin. That is r²SCAN, a meta-GGA functional, with the D4 correction for dispersion forces. DFT starts from a learned potential's guess (PET-MAD or PET-OMat) where that lies near the starting structure, and from the starting structure too where the guess goes far. A few collinear magnetic orders are tried wherever a moment survives, and the relaxation keeps the starting symmetry unless such an order lowers it. All this is at 0 K, for perfectly ordered crystals, without zero-point energy, spin–orbit coupling or a Hubbard U. D4 adds an attraction between pairs of atoms, whose strength goes by their elements, their numbers of neighbours and their estimated charges, and a term for triples. For many elements the pairs' strength can change abruptly with the number of neighbours, which put steps of up to 40 meV per atom in the energies of their measured crystals as we scaled the cells. Such steps turned up with Be, Na, Mg, K, Ca, Cr, Mn, Fe, Co, Ni, Rb, Sr, Tc, Ru, Pd, In, Sn, Cs, Ba, Eu, Re, Os, Tl and Pb, though seldom with some of them. Smaller ones, of up to about 7 meV per atom, also turned up with some of the other elements, most often Mo and W.", "caveats": ["We have no measured structure of TaCl₃. This layered one is hypothetical, and may not be the solid that was measured."]}, "structure": {"cell": {"a": 6.172, "b": 9.847, "c": 6.46, "beta": 106.29}, "sites": [["Ta", "4g", 0, 0.1324, 0], ["Cl", "4i", 0.2533, 0, 0.2773], ["Cl", "8j", 0.2373, 0.3306, 0.2169]], "relaxed_in": "r²SCAN+D4", "starting_structure": "a calculated one from the Alexandria database", "before_relaxation": {"space_group": "C2/m", "cell": {"a": 6.27, "b": 9.908, "c": 7.111, "beta": 105.27}, "sites": [["Ta", "4g", 0, 0.1333, 0], ["Cl", "4i", 0.2424, 0, 0.2536], ["Cl", "8j", 0.2338, 0.3306, 0.1957]]}}, "values": {"volume_Å3_per_atom": 23.55, "density_g_per_cm3": 5.06, "formation_energy_eV_per_atom": -1.493, "band_gap_eV": 0.56, "least_direct_gap_eV": 0.63, "magnetic_order": "none"}, "notes_on_the_results": {"notes": ["Relaxed TaCl₃: space group C2/m, 8 atoms in the primitive cell, 23.55 Å³ per atom, 5.06 g/cm³", "Neighbours: Ta has 6 Cl (2 at 2.40, 2 at 2.45 and 2 at 2.60 Å) and 1 Ta at 2.61 Å [TaCl₆ octahedron, angles 80 to 114°]. Cl1 has 2 Ta at 2.40 Å (66° apart). Cl2 has 2 Ta at 2.45 and 2.60 Å (100° apart).", "The strongest bonds, judged by their lengths, form layers, and the shortest contact between those is Cl–Cl at 3.56 Å.", "DFT ends in this structure both from the starting structure and from a learned potential's guess.", "Formation energy: −1.493 eV per atom, from bcc Ta (space group Im-3m) and Cl₂ molecules.", "Magnetism: no moments. No lower state came from starting with parallel or opposed spins.", "Band gap (r²SCAN+D4): 0.56 eV, indirect, from the zone-boundary point k = (0, 1, 0) to a point near k = (0.77, 0, −0.39). The least direct gap is 0.63 eV, at the zone-boundary point k = (0, 1, 0). Here k is in the reciprocal axes of the conventional cell."]}, "run_times": {"this_calculation": ["The learned potential PET-MAD, first guess at the structure, which DFT may not use (8 atoms): 10 s on 4 vCPUs (AMD EPYC).", "r²SCAN+D4 single point, 6 runs (8 atoms): from 6 s (64 k-points, light settings) to 19 s (48 k-points, spin-polarised) on 4 vCPUs (AMD EPYC), summing to 84 s.", "r²SCAN+D4 relaxation, 2 runs (8 atoms): 9 s (100 k-points, 8 steps) and 13 s (192 k-points, 2 steps) on 16 vCPUs.", "r²SCAN+D4 relaxation, 2 runs (8 atoms, 6 steps): 7 s (60 k-points) and 12 s (48 k-points) on 4 vCPUs (AMD EPYC).", "r²SCAN+D4 single point with band energies (8 atoms, 135 k-points, bands at 195 k-points): 19 s on 16 vCPUs (Intel Xeon).", "r²SCAN+D4 single point with band energies, 2 runs (8 atoms, 135 k-points): 6 s (bands at 11 k-points) and 13 s (bands at 16 k-points) on 4 vCPUs (AMD EPYC).", "Together these used 20 vCPU-minutes."]}}